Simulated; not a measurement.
{"formula": "C23H13Cl2NO", "space_group": "P-1", "property": "effective masses", "method": {"name": "r²SCAN+rVV10 without spin–orbit coupling or phonons, as the bare bands' conductivity masses, averaged over each edge's carriers at 300 K", "program": "The DFT code and BoltzTraP2 26.3.1"}, "notes": ["A carrier's mass is the harmonic mean over directions.", "The distance to the next band is the least at one k-point, among the states within 0.1 eV of the edge.", "A density-of-states mass gives the effective density of states at 300 K, and can lie under the conductivity mass where a band isn't parabolic.", "Values are capped at 50 mₑ. A heavier mass is only rough, and the interpolation's noise can make it far too light.", "Coordinates of k are in the reciprocal axes of the conventional cell."], "caution": "The crystal's structure or ground state is in some doubt; see the notes after the results.", "structure": {"cell": {"a": 7.816, "b": 8.247, "c": 12.999, "alpha": 92.63, "beta": 103.37, "gamma": 89.88}, "sites": [["C", "2i", 0.0201, 0.0149, 0.2103], ["C", "2i", 0.0807, 0.2187, 0.055], ["C", "2i", 0.0904, 0.8272, 0.9445], ["C", "2i", 0.119, 0.9291, 0.8682], ["C", "2i", 0.1407, 0.4518, 0.3914], ["C", "2i", 0.1691, 0.524, 0.3048], ["C", "2i", 0.1935, 0.0631, 0.2079], ["C", "2i", 0.222, 0.1648, 0.1298], ["C", "2i", 0.2443, 0.2788, 0.5438], ["C", "2i", 0.2527, 0.7321, 0.6412], ["C", "2i", 0.2704, 0.3523, 0.4534], ["C", "2i", 0.2768, 0.7966, 0.5509], ["C", "2i", 0.3303, 0.5013, 0.2726], ["C", "2i", 0.3423, 0.0037, 0.2837], ["C", "2i", 0.3535, 0.5534, 0.7913], ["C", "2i", 0.3631, 0.5743, 0.1839], ["C", "2i", 0.3758, 0.1907, 0.6059], ["C", "2i", 0.3795, 0.6273, 0.701], ["C", "2i", 0.4332, 0.3287, 0.4238], ["C", "2i", 0.4329, 0.7664, 0.5144], ["C", "2i", 0.4616, 0.4012, 0.3323], ["C", "2i", 0.4616, 0.8316, 0.4209], ["C", "2i", 0.4806, 0.4523, 0.8474], ["H", "2i", 0.0178, 0.4694, 0.4153], ["H", "2i", 0.0699, 0.6011, 0.2591], ["H", "2i", 0.1121, 0.8929, 0.3286], ["H", "2i", 0.1204, 0.2952, 0.567], ["H", "2i", 0.1351, 0.7601, 0.669], ["H", "2i", 0.2014, 0.7869, 1.0037], ["H", "2i", 0.1785, 0.8763, 0.5074], ["H", "2i", 0.232, 0.5761, 0.8163], ["H", "2i", 0.262, 0.6508, 0.1397], ["H", "2i", 0.3549, 0.2002, 0.1285], ["H", "2i", 0.3533, 0.1436, 0.6781], ["H", "2i", 0.4725, 0.043, 0.277], ["H", "2i", 0.4576, 0.3945, 0.9163], ["O", "2i", 0.0101, 0.0807, 0.7162], ["N", "2i", 0.3208, 0.9068, 0.3552], ["Cl", "2i", 0.116, 0.3402, 0.9564], ["Cl", "2i", 0.3309, 0.9925, 0.8722]], "relaxed_in": "r²SCAN+rVV10", "starting_structure": "a measured one from the Crystallography Open Database"}, "values": {"electron_mass_mₑ": 4.8, "electron_masses_by_direction_mₑ": {"at 4° from [1−11]": 2.3, "at 7° from [1−1−1]": 6.4, "at 10° from [110]": 37}, "electron_density_of_states_mass_mₑ": 6.8, "effective_density_of_conduction_states_at_300_K_per_cm3": 4.5e+20, "conduction_bottom_at": "zone-boundary point k = (0, 0.5, −0.5)", "distance_to_the_next_conduction_band_eV": 0.03, "hole_mass_mₑ": 14, "hole_masses_by_direction_mₑ": {"at 12° from b": 6.8, "at 15° from [101]": 21, "at 23° from a": "over 50"}, "hole_density_of_states_mass_mₑ": 10, "effective_density_of_valence_states_at_300_K_per_cm3": 7.9e+20, "valence_top_at": "zone-boundary point k = (0.5, −0.5, 0)", "distance_to_the_next_valence_band_eV": 0.05}, "ground_state": {"method": "r²SCAN+rVV10", "program": "dft", "energy_above_hull_meV_per_atom": 227, "magnetic_order": "none"}, "notes_on_the_results": {"notes": ["The valence band comes within 0.02 eV of its top at the zone-boundary point k = (0, 0.5, −0.5) too.", "Holes, whose edge lies at the zone-boundary point k = (0.5, −0.5, 0): 6.78 mₑ at 12° from b, 21.1 at 15° from [101] and 53 at 23° from a, with a harmonic mean of 14.0. Their band comes within 0.02 eV of that edge at the zone-boundary point k = (0, 0.5, −0.5), where the gap counts as direct. Their density-of-states mass, with all bands and valleys, is 10.0 mₑ. At the edge's own wavevector, the next band lies 0.25 eV lower. Among the states within 0.1 eV of the edge, that vertical distance falls to about 0.05 eV.", "The remaining notes are on the crystal's structure and ground state.", "In our tests on crystals of molecules, so narrow a gap in r²SCAN+rVV10 was typically 25 to 40% narrower than HSE06's, which may itself be too narrow."], "on_the_method": {"known_error": "We have no test on crystals of molecules or on bands as narrow as its electrons' and holes', whose masses depend strongly on the functional, and whose real carriers often hop as small polarons."}}, "run_times": {"this_property": ["r²SCAN+rVV10 single point with band energies, 6 runs (80 atoms, 12 k-points): from 13 s (bands at 2 k-points) to 3.3 min (bands at 320 k-points) on 16 vCPUs (Intel Xeon), summing to 8.9 min.", "BoltzTraP2, band interpolation and Boltzmann transport (80 atoms, 4 bands, 558 irreducible k-points): 4 s on 4 vCPUs (AMD EPYC).", "Together these used 2.4 vCPU-hours."]}}